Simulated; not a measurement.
{"formula": "Mg3Ni2PtIn3", "space_group": "P-62m", "property": "relaxed structure and formation energy", "method": {"name": "r²SCAN", "program": "dft", "known_error": "On alloys and other crystals with few anions or none in our tests, it missed measured formation enthalpies by 0.05 eV per atom and volumes by 1.5% on average. Its competing phases and elements may have used any of our builds. Put on one zero, their energies agreed within 0.13 meV per atom in nine of ten, but about one magnetic run in fifty ended in another state."}, "notes": ["A learned potential took the relaxation's first steps, and DFT finished it. No distortion of lower symmetry was looked for, except any that an order of spins or orbitals brings, so the crystal may be unstable against one.", "The values with spin–orbit coupling rest on a further run, with no atom moved. All the others leave it out.", "The hull is built from a list of measured and predicted phases of these elements, in the same method. Most of those were relaxed by a learned potential and then loosely by DFT, which in a few left the potential's cell as it was.", "In our tests the cohesive energies of 22 transition metals missed by 0.4 eV per atom on average, and a compound carries its elements' errors in proportion.", "The states at the Fermi level are averaged over about 0.1 eV.", "The formation energy is relative to hcp Mg, ferromagnetic fcc Ni, fcc Pt and tetragonal In.", "Our list of phases has no other structure of this formula, so none was compared."], "values": {"formation_energy_eV_per_atom": -0.301, "energy_above_hull_meV_per_atom": 101, "cohesive_energy_eV_per_atom": 3.34, "band_gap_eV": 0.0, "states_at_fermi_level_per_eV_per_atom": 0.36, "unenhanced_sommerfeld_coefficient_mJ_per_K2_per_mol_of_atoms": 0.85, "density_g_per_cm3": 7.8, "volume_Å3_per_atom": 17.27, "magnetic_order": "none", "formation_energy_with_spin_orbit_eV_per_atom": -0.296, "band_gap_with_spin_orbit_eV": 0.0, "states_at_fermi_level_with_spin_orbit_per_eV_per_atom": 0.36, "dimensions_of_bonding": 3, "is_polar": false, "nearest_neighbours_Å": {"Mg–Pt": 2.63, "Mg–Ni": 2.73, "Ni–In": 2.82}, "neighbours": {"Mg": "2 Pt at 2.63 Å, 2 Ni at 2.73 Å, 6 In (2 at 2.97 and 4 at 3.05 Å) and 2 Mg at 3.19 Å", "Ni": "3 Mg at 2.73 Å, 6 In at 2.82 Å and 2 Ni at 3.19 Å", "Pt": "6 Mg at 2.63 Å and 3 In at 2.90 Å", "In": "4 Ni at 2.82 Å, 1 Pt at 2.90 Å, 6 Mg (2 at 2.97 and 4 at 3.05 Å) and 2 In at 3.19 Å"}, "shortest_distances_of_other_pairs_Å": {"Pt–Pt": 3.19}, "lowest_mixture_of_other_formulas": [{"formula": "Mg2PtIn", "space_group": "P3m1", "share_of_atoms": 0.444, "formation_energy_eV_per_atom": -0.631, "structure_is_from": "our own calculations"}, {"formula": "MgNiIn", "space_group": "Fddd", "share_of_atoms": 0.333, "formation_energy_eV_per_atom": -0.218, "structure_is_from": "Alexandria"}, {"formula": "NiIn", "space_group": "P6/mmm", "share_of_atoms": 0.222, "formation_energy_eV_per_atom": -0.222, "structure_is_from": "the Materials Project"}], "energy_above_that_mixture_meV_per_atom": 101}, "structure": {"cell": {"a": 7.503, "c": 3.188}, "sites": [["Mg", "3f", 0.2792, 0, 0], ["Ni", "2c", "1/3", "2/3", 0], ["Pt", "1b", 0, 0, 0.5], ["In", "3g", 0.613, 0, 0.5]], "relaxed_in": "r²SCAN", "before_relaxation": {"source": "a calculated one from the Alexandria database", "space_group": "P-62m", "cell": {"a": 7.491, "c": 3.328}, "sites": [["Mg", "3f", 0.2752, 0, 0], ["Ni", "2c", "1/3", "2/3", 0], ["Pt", "1b", 0, 0, 0.5], ["In", "3g", 0.6109, 0, 0.5]]}}, "notes_on_the_results": {"notes": ["No lower state came from starting with parallel or opposed spins."]}, "run_times": {"relaxation_and_ground_state": ["The learned potential PET-OMat, first guess at the structure, which DFT may not use (9 atoms): 11 s on 4 vCPUs (AMD EPYC).", "r²SCAN single point, 11 runs: from 8 s (9 atoms, 275 k-points, light settings) to 70 s (18 atoms, 150 k-points, spin-polarised, light settings) on 4 vCPUs, summing to 5.6 min.", "r²SCAN single point (18 atoms, 198 k-points, spin-polarised, light settings): 19 s on 16 vCPUs (AMD EPYC).", "r²SCAN relaxation (9 atoms, 300 k-points, 6 steps): 27 s on 4 vCPUs (AMD EPYC).", "r²SCAN single point with band energies (9 atoms, 324 k-points, bands at 152 k-points): 14 s on 16 vCPUs (Intel Xeon).", "r²SCAN single point with density of states (9 atoms, 144 k-points, 1,152-point k-mesh for the density of states): 29 s on 4 vCPUs (Intel Xeon).", "r²SCAN+SOC single point with density of states (9 atoms, 144 k-points, 1,152-point k-mesh for the density of states): 19 s on 16 vCPUs (AMD EPYC).", "Together these used 41 vCPU-minutes."]}}